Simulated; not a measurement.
{"formula": "Cs2SnAsH", "space_group": "P2_1/m", "property": "refractive index and optical absorption", "method": {"name": "r²SCAN+rVV10 by independent particles, moved to HSE06's gap, without excitons, local fields, phonons or spin–orbit coupling", "program": "dft", "known_error": "In our tests on 54 crystals with direct gaps over 1.2 eV, it missed the refractive index measured below the gap by 3% on average, while Abbe numbers were about a quarter too high, and absorption near the edge was often only half the measured."}, "notes": ["The onsets share the error of HSE06's gap. In our tests on 150 semiconductors to which it gave 1 to 4 eV, HSE06 missed the measured gap by 0.3 eV on average, and was up to about 1 eV too narrow in ionic ones.", "Coordinates of k are in the reciprocal axes of the conventional cell."], "caution": "Some of these results are doubtful; see the notes after them.", "values": {"refractive_index_at_long_wavelengths": 2.5, "electronic_permittivity": 6.27, "refractive_index_at_589_nm": 2.96, "refractive_index_at_589_nm_by_polarisation": {"at 40° from c": 2.6, "at 31° from a": 2.79, "along b": 3.45}, "birefringence_at_long_wavelengths": 0.444, "birefringence_at_589_nm": 0.848, "abbe_number": null, "onset_of_direct_absorption_at_1_per_μm_eV": 1.53, "onset_above_band_gap_eV": 0.37, "onset_of_direct_absorption_at_10_per_μm_eV": 2.39, "direct_absorption_at_589_nm_per_μm": 2.5, "efficiency_of_an_ideal_solar_cell_0.5_μm_thick_by_direct_absorption_percent": 25.2}, "structure": {"cell": {"a": 7.196, "b": 4.229, "c": 11.377, "beta": 99.56}, "sites": [["Cs", "2e", 0.2074, 0.25, 0.4026], ["Cs", "2e", 0.7189, 0.25, 0.9438], ["Sn", "2e", 0.6889, 0.25, 0.3028], ["As", "2e", 0.1564, 0.25, 0.795], ["H", "2e", 0.4581, 0.25, 0.2048]], "relaxed_in": "r²SCAN+rVV10", "starting_structure": "a calculated one from the Alexandria database"}, "ground_state": {"method": "r²SCAN+rVV10", "program": "dft", "energy_above_hull_meV_per_atom": 1, "magnetic_order": "none"}, "notes_on_the_results": {"notes": ["Every transition is moved up by 0.32 eV, which makes the least direct gap 1.16 eV, as in HSE06. That is also its band gap.", "The transition across r²SCAN+rVV10's least direct gap, at a point near k = (0.33, 0, −0.42), is weak: its Kane energy 2|p|²/m is 0.29 eV, as a mean over polarisations. The first transition at that point whose mean Kane energy is 1 eV or more lies 1.27 eV higher.", "Direct absorption that is under 1 per μm, but can still matter in a thick piece, begins at the least direct gap of 1.16 eV.", "Some polarisation reaches 1 per μm at 1.17 eV, and at 2.14 eV all of them do, a spread of 0.96 eV. The first polarisation lies at 14° from c and the last along b, 90° apart.", "Up to 8 eV, the mean ε₂, smoothed by 0.1 eV, has peaks of 6.9 at 3.2 eV and 7.4 at 4.3 eV.", "Light of 589 nm lies above the direct gap, so the index there is the real part of a complex one, which we haven't tested and which can change fast with the wavelength. The mean index rises by 0.5130 from 656 to 486 nm, for an Abbe number of 3.8, which doesn't count, since the crystal absorbs at or near those wavelengths.", "Sunlight (AM1.5G) offers 42.1 mA/cm² above the band gap of 1.16 eV, of which a film 500 nm thick on a mirror, with no reflection at its front, absorbs 32.0. With only the radiative loss of a perfect absorber with that gap, a film's efficiency would be 25.2%.", "The remaining notes are on the crystal's structure and ground state.", "At its size, the gap in r²SCAN+rVV10 is typically 20 to 40% too narrow, by our tests, and can be under half the real one."]}, "run_times": {"this_property": ["HSE06 single point with band energies (10 atoms, 48 k-points, bands at 6 k-points): 43 s on 16 vCPUs (Intel Xeon).", "r²SCAN+rVV10 single point with independent-particle optics (10 atoms, 100 k-points, 50-point k-mesh for the optics, 107 bands, k·p interpolation between the k-points): 96 s on 4 vCPUs (Intel Xeon).", "r²SCAN+rVV10 single point with independent-particle optics (10 atoms, 100 k-points, 1 k-point for the optics, 18 empty bands): 50 s on 4 vCPUs (Intel Xeon).", "Together these used 21 vCPU-minutes."]}}